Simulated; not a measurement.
{"property": "core-level binding energies and their shifts (XPS)", "surface": "α-cristobalite SiO₂(101) with 4.9 single silanols per nm²", "species": "Ga(NMe2)3 (tris(dimethylamido)gallium), after a reaction on the surface. It has become C6H19GaN3 (with H from the slab, bonded to the surface's O). Within the slab 1 O–H bond opened.", "structure_from": "r²SCAN+rVV10 in our DFT code relaxed it, after a search with a learned potential. That search was for the whole adsorbate and met this product on the way, so other products may lie lower, and the barrier to it wasn't calculated. In that functional it lies at -2.63 eV from the clean slab and the free adsorbate.", "series": ["Core levels of the products of the adsorption of compounds of Ga on α-cristobalite SiO₂(101) with 4.9 single silanols per nm², changing the ligands", "Core levels of the products of the adsorption of the compounds M(NMe2)3 on α-cristobalite SiO₂(101) with 4.9 single silanols per nm², changing the central atom M", "Core levels of the products of the adsorption of Ga(NMe2)3 on hydroxylated crystalline oxides, changing the oxide", "Core levels of the products of the adsorption of Ga(NMe2)3 on the metals, nitrides and oxides that meet in selective deposition, changing the surface"], "slab": "The slab was cut from the bulk crystal, with two sheets of tetrahedra. Its lowest layers are held at the bulk's places, and their cut bonds are capped with H. Its top was annealed with the learned potential PET-MAD-S 1.6, and r²SCAN+rVV10 then chose among several forms. Here its cell has 64 O, 32 Si, 34 H, Ga, 6 C and 3 N in all, on 1.63 nm², which makes 0.61 of the added species per nm².", "definition": "A binding energy is the energy that takes one electron out of that atom's core shell, with the other electrons relaxed and the nuclei held, as in the main line of an X-ray photoelectron spectrum (XPS). It counts from the clean face's vacuum level, with the substrate's own lines held where they are on the clean face, as spectra are aligned in practice. A measured spectrum counts from the sample's Fermi level, and so lies several eV lower, so it's the distances between the lines here, the substrate's included, that compare with one. A shift is this line less the other, so that a positive one is a higher binding energy. Its initial-state part is the change in the depth of the shell's Kohn–Sham level without a hole, and its final-state part is the rest, which is negative where the hole is better screened. Satellites, multiplets and vibrations are left out.", "method": "Plane-wave PAW DFT in VASP 6.6.1, in r²SCAN, HSE06 and PBEsol, all on that one structure, with a cutoff of 450 eV, real-space projectors, Gaussian smearing of 0.05 eV, the Γ point, and the Coulomb kernel cut off across the vacuum. The PAW files are O, Si_GW, H, Ga_d, C and N_GW. Each energy is the difference of two self-consistent total energies, with and without the hole (ΔSCF). The hole is spherical and has no spin, and the rest of the core is frozen. The runs have no spin. The electron leaves the slab. Our own classical correction turns the thin slab, with a hole in every cell, into a thick solid with one hole. It treats the hole as a charge in a layered dielectric (after Komsa and Pasquarello, Phys. Rev. Lett. 110, 095505, 2013), whose permittivity is the slab's own answer to a field in r²SCAN. With a hole the bands' fillings are held, with few or no empty bands, so VASP's warnings of too few bands and of their order are expected. The energy is minimised until a step gains under 3 meV, or for at most 16 steps (twice, if those still gain over 30), in PBEsol from the ground state's orbitals, and then in each other functional from the last one's. That aims at the state which grows out of the ground state, though where the hole pulls an empty level down, electrons can drift into it. Charges are Bader's, from critic2, and count the hole's own. They're only a rough guide to a shift, since a hole makes its atom's basin swell, and the border between two atoms of one element moves easily. So a species' gain of Bader electrons overstates what the hole draws from the slab, most of all where its atom is bonded to the surface. A bond here is a distance within about 0.4 Å of the sum of two covalent radii.", "scale": "The calculation gives only differences, so each functional is made to match one measured line of each element, which no shift depends on: Ga 2p3/2 at 1116.4 eV from the Fermi level in gallium (as given by the X-Ray Data Booklet), with HSE06 made to match r²SCAN on GaMe3 gas instead; N 1s at 405.52 eV in NH3 gas (as given by Jana and Herbert, 2023); C 1s at 290.84 eV in CH4 gas (as given by Wang and Chong, 2025); O 1s at 539.9 eV in H2O gas (as given by Ozaki et al., 2016); Si 2p3/2 at 107.1 eV in SiH4 gas (our estimate from the 107.3 eV that Ozaki et al., 2016 give for Si 2p, which we take for the doublet's centre). ", "known_errors": "Our lab check was on OH, water and small molecules on oxides, half of them on TiO₂. r²SCAN missed 14 measured shifts between two lines of one element in one sample by 0.30 eV on average, or 11% of their mean size (HSE06 by 0.31 eV and PBEsol by 0.29 eV), and by 1.1 at most, and had the right sign in 14 of the 14 of 0.2 eV or more. It missed 4 distances between lines of unlike elements by 0.34 eV on average, or 0.16% (HSE06 by 0.26 eV and PBEsol by 0.53 eV), and by 0.5 at most. That met our own marks. It had no case like this one, with such a species on this sort of substrate, so these values' errors may be larger. The scale of Ga is set in a metallic crystal, and carries over to other materials less well. On such scales r²SCAN's binding energies of gases were off from measurements by -0.1 to +0.1 eV for Sn, -1.2 to -0.3 eV for Ti, -1.1 to -0.3 eV for Cr, +0.3 to +0.4 eV for Fe and +0.2 to +0.9 eV for Co (at most 0.3%), and no other element was tested. A distance between such a line and another element's has that error too, and shifts between like compounds should be surer. On the molecules by which we chose the PAW files, r²SCAN's shifts differed on average from those of all-electron PySCF, whose whole core relaxes, by 0.04 eV for Ga (2%; 4 molecules; 0.29 eV in the final-state part alone), 0.04 eV for N (1%; 8 molecules; 0.02 eV in the final-state part alone), 0.05 eV for C (1%; 10 molecules; 0.03 eV in the final-state part alone), 0.03 eV for O (2%; 8 molecules; 0.05 eV in the final-state part alone) and 0.18 eV for Si (7%; 6 molecules; 0.11 eV in the final-state part alone). In tests on a few insulators and semiconductors, a line moved by 0.03 eV on average and 0.16 at most with the holes twice as far apart, at the same coverage (21 holes, in PBEsol); by 0.03 eV on average and 0.10 at most with a thicker slab (9 holes, in PBEsol); by 0.01 eV on average and 0.08 at most with a finer k-mesh (15 holes, in PBEsol); by 0.03 eV on average and 0.13 at most with a cutoff of 600 eV and exact projectors (9 holes, in r²SCAN). Between our thin slabs of one compound, the distance of the substrate's own lines from each other varies by up to about 0.4 eV (0.7 in SrTiO₃). No shift of a surface species from a free molecule was checked against measurements, and such a one also has the error of the face's vacuum level. The lines are for this coverage, and include the field of the species in the other cells. In three PBEsol tests outside metals, a quarter of the coverage moved a line by 0.14 to 0.37 eV, or 14 to 27% of the species' change to the vacuum level. A line also depends on its structure: bonds 0.02 Å shorter moved one molecule's Hf 4f by 0.22 eV.", "substrate": {"about": "Its own lines are of a hole on one atom near the clean slab's middle, which is only 4 Å under its outermost atoms, moved by their initial-state shifts to the mean of that element's atoms there.", "binding_energy_eV": {"Si 2p3/2": {"r²SCAN": 108.64, "HSE06": 108.69, "PBEsol": 108.4}, "O 1s": {"r²SCAN": 537.97, "HSE06": 537.95, "PBEsol": 537.94}}, "electronic_permittivity_in_the_slab's_middle_in_r²SCAN": 2.2, "change_of_the_vacuum_level_from_the_clean_face's_in_r²SCAN_eV": -0.8}, "lines": [{"line": "Ga 2p3/2", "atom": "Ga1", "which_is": "Ga in C6H19GaN3, bonded to 3 N, and to O of the surface", "atoms_like_it_with_itself": 1, "bond_lengths_ang": {"N": [1.83, 1.91, 2.07], "surface O": [1.84]}, "height_over_the_clean_face's_outermost_heavy_atom_ang": 1.4, "binding_energy_eV": {"r²SCAN": 1123.17, "HSE06": 1123.25, "PBEsol": 1122.99}, "shifts": [{"from": "free Ga(NMe2)3's Ga bonded to 3 N", "eV": {"r²SCAN": 0.55, "HSE06": 0.55, "PBEsol": 0.51}, "initial-state_part_in_r²SCAN_eV": 0.93, "final-state_part_in_r²SCAN_eV": -0.38}], "in_r²SCAN": {"bader_charge_without_and_with_the_hole_e": [1.74, 2.08], "species'_gain_of_bader_electrons_with_the_hole": 0.17, "correction_for_the_hole's_images_already_included_eV": 2.23}}, {"line": "N 1s", "atom": "N2", "which_is": "N in C6H19GaN3, bonded to H, 2 C and Ga", "atoms_like_it_with_itself": 1, "bond_lengths_ang": {"H": [1.02], "C": [1.48, 1.48], "Ga": [2.07]}, "hydrogen_bonds": ["donated to O, 2.13 Å from the H"], "height_over_the_clean_face's_outermost_heavy_atom_ang": 1.2, "binding_energy_eV": {"r²SCAN": 406.4, "HSE06": 406.51, "PBEsol": 406.41}, "shifts": [{"from": "free Ga(NMe2)3's N bonded to 2 C and Ga", "eV": {"r²SCAN": 2.87, "HSE06": 2.94, "PBEsol": 2.7}, "initial-state_part_in_r²SCAN_eV": 3.18, "final-state_part_in_r²SCAN_eV": -0.31}], "in_r²SCAN": {"bader_charge_without_and_with_the_hole_e": [-1.21, -1.22], "species'_gain_of_bader_electrons_with_the_hole": 0.11, "correction_for_the_hole's_images_already_included_eV": 2.2}}, {"line": "C 1s", "atom": "C3", "which_is": "C in C6H19GaN3, bonded to 3 H and N", "atoms_like_it_with_itself": 4, "bond_lengths_ang": {"H": [1.09, 1.1, 1.1], "N": [1.44]}, "height_over_the_clean_face's_outermost_heavy_atom_ang": 3.8, "binding_energy_eV": {"r²SCAN": 291.35, "HSE06": 291.37, "PBEsol": 291.31}, "shifts": [{"from": "free Ga(NMe2)3's C bonded to 3 H and N", "eV": {"r²SCAN": 0.3, "HSE06": 0.31, "PBEsol": 0.28}, "initial-state_part_in_r²SCAN_eV": 0.8, "final-state_part_in_r²SCAN_eV": -0.5}], "in_r²SCAN": {"bader_charge_without_and_with_the_hole_e": [0.38, -0.71], "species'_gain_of_bader_electrons_with_the_hole": 0.09, "range_of_the_like_atoms'_initial-state_shifts_from_this_one_eV": [-0.26, 0.28], "correction_for_the_hole's_images_already_included_eV": 2.4}}, {"line": "C 1s", "atom": "C4", "which_is": "C in C6H19GaN3, bonded to 3 H and N", "atoms_like_it_with_itself": 2, "bond_lengths_ang": {"H": [1.09, 1.09, 1.09], "N": [1.48]}, "height_over_the_clean_face's_outermost_heavy_atom_ang": 1.3, "binding_energy_eV": {"r²SCAN": 291.9, "HSE06": 291.94, "PBEsol": 291.8}, "shifts": [{"from": "free Ga(NMe2)3's C bonded to 3 H and N", "eV": {"r²SCAN": 0.86, "HSE06": 0.88, "PBEsol": 0.76}, "initial-state_part_in_r²SCAN_eV": 1.5, "final-state_part_in_r²SCAN_eV": -0.64}], "in_r²SCAN": {"bader_charge_without_and_with_the_hole_e": [0.3, -0.79], "species'_gain_of_bader_electrons_with_the_hole": 0.08, "range_of_the_like_atoms'_initial-state_shifts_from_this_one_eV": [0.0, 0.22], "correction_for_the_hole's_images_already_included_eV": 2.2}}, {"line": "N 1s", "atom": "N5", "which_is": "N in C6H19GaN3, bonded to 2 C and Ga", "atoms_like_it_with_itself": 1, "bond_lengths_ang": {"C": [1.44, 1.44], "Ga": [1.83]}, "height_over_the_clean_face's_outermost_heavy_atom_ang": 2.4, "binding_energy_eV": {"r²SCAN": 403.54, "HSE06": 403.56, "PBEsol": 403.69}, "shifts": [{"from": "free Ga(NMe2)3's N bonded to 2 C and Ga", "eV": {"r²SCAN": 0.0, "HSE06": -0.01, "PBEsol": -0.02}, "initial-state_part_in_r²SCAN_eV": 0.47, "final-state_part_in_r²SCAN_eV": -0.47}], "in_r²SCAN": {"bader_charge_without_and_with_the_hole_e": [-1.31, -1.19], "species'_gain_of_bader_electrons_with_the_hole": 0.1, "correction_for_the_hole's_images_already_included_eV": 2.3}}, {"line": "N 1s", "atom": "N6", "which_is": "N in C6H19GaN3, bonded to 2 C and Ga", "atoms_like_it_with_itself": 1, "bond_lengths_ang": {"C": [1.46, 1.47], "Ga": [1.91]}, "hydrogen_bonds": ["accepted from O, 1.46 Å from the H"], "height_over_the_clean_face's_outermost_heavy_atom_ang": 1.9, "binding_energy_eV": {"r²SCAN": 404.36, "HSE06": 404.4, "PBEsol": 404.52}, "shifts": [{"from": "free Ga(NMe2)3's N bonded to 2 C and Ga", "eV": {"r²SCAN": 0.82, "HSE06": 0.83, "PBEsol": 0.81}, "initial-state_part_in_r²SCAN_eV": 1.35, "final-state_part_in_r²SCAN_eV": -0.53}], "in_r²SCAN": {"bader_charge_without_and_with_the_hole_e": [-1.24, -1.18], "species'_gain_of_bader_electrons_with_the_hole": 0.16, "correction_for_the_hole's_images_already_included_eV": 2.26}}, {"line": "O 1s", "atom": "O7", "which_is": "surface O bonded to Si, and to Ga of the species", "atoms_like_it_with_itself": 1, "bond_lengths_ang": {"Si": [1.6], "species Ga": [1.84]}, "hydrogen_bonds": ["accepted from O, 2.27 Å from the H"], "height_over_the_clean_face's_outermost_heavy_atom_ang": -0.4, "binding_energy_eV": {"r²SCAN": 536.87, "HSE06": 536.83, "PBEsol": 536.91}, "shifts": [{"from": "the substrate's own line", "eV": {"r²SCAN": -1.1, "HSE06": -1.12, "PBEsol": -1.03}, "initial-state_part_in_r²SCAN_eV": -0.53, "final-state_part_in_r²SCAN_eV": -0.57}], "in_r²SCAN": {"bader_charge_without_and_with_the_hole_e": [-1.5, -0.85], "correction_for_the_hole's_images_already_included_eV": 2.09}}], "agreement_of_the_functionals": {"shifts_whose_sign_they_agree_on": 6, "shifts_whose_sign_they_disagree_on": 0, "other_shifts_within_0.1_eV_of_zero_in_one_or_more": 1, "their_mean_span": "0.08 eV, or 9% of the shifts' mean size"}, "clean_face's_top_atoms'_binding_energies_in_r²SCAN_eV": ["O bonded to H and Si, 0.3 Å deep: 538.52", "O bonded to 2 Si, 1.3 Å deep: 538.13", "O bonded to 2 Si, 1.9 Å deep: 538.04", "O bonded to 2 Si, 2.9 Å deep: 537.98"], "structure": {"about": "In Å, with z along the outward normal. The atoms with lines are numbered, and the rest of the species and the slab's nearest atoms follow.", "cell_ang": [[12.857, 0.0, 0.0], [-2.052, 12.692, 0.0], [0.0, 0.0, 23.0]], "atoms": ["Ga1 0.00 0.00 0.00", "N2 -0.34 -2.03 -0.20", "C3 -1.28 0.82 2.44", "C4 -1.81 -2.23 -0.10", "N5 -1.33 0.78 1.00", "N6 1.78 0.47 0.50", "O7 -0.25 0.49 -1.75", "H -0.07 -2.24 -1.16", "C 2.53 -0.33 1.47", "C 1.85 1.89 0.85", "H 2.07 -0.33 2.47", "H 2.62 -1.36 1.13", "H 3.54 0.07 1.56", "H 1.33 2.50 0.11", "H 2.90 2.21 0.87", "H 1.41 2.10 1.83", "C 0.39 -2.98 0.67", "H -0.01 -3.98 0.54", "H 0.27 -2.68 1.71", "H 1.44 -2.97 0.40", "H -2.14 -1.92 0.89", "H -2.32 -1.63 -0.85", "H -2.05 -3.29 -0.26", "C -2.64 1.05 0.47", "H -2.63 1.03 -0.62", "H -2.99 2.04 0.78", "H -3.40 0.32 0.80", "H -0.27 0.63 2.80", "H -1.95 0.09 2.91", "H -1.58 1.81 2.82", "H 2.65 0.42 -0.68", "Si -0.34 -0.25 -3.17", "O 0.47 -1.68 -3.15", "H -0.42 2.72 -1.39", "O -0.63 -4.03 -2.68", "O 3.39 0.33 -1.45", "O 0.27 0.71 -4.32", "H -2.91 3.56 -1.38", "O -1.85 -0.69 -3.55", "O -0.57 3.68 -1.38", "O -2.17 -5.75 -1.34", "Si 0.38 -3.21 -3.67", "O -3.18 1.52 -3.28", "O -4.33 -0.81 -2.69", "O 3.43 -2.72 -1.67", "H 3.49 -1.75 -1.62", "O -3.81 3.61 -1.73", "Si -1.89 -5.04 -2.78", "O 2.19 2.11 -3.10", "O -3.20 -4.17 -3.14", "Si 1.06 2.12 -4.25", "Si -3.32 -0.04 -3.69", "O 1.85 -3.84 -3.55", "Si -4.03 2.90 -3.19"]}, "run_times": ["the ground state of a slab in VASP, in PBEsol and then r²SCAN and then HSE06, with its answer to a field (140 atoms): 2,385 s on 16 vCPUs (AMD EPYC).", "a core hole of a slab in VASP, in PBEsol and then r²SCAN and then HSE06, 7 runs (140 atoms): 936 to 1,175 s each on 16 vCPUs (AMD EPYC, Intel Xeon)."]}